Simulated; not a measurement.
{"formula": "YPd4Al8", "space_group": "I4/mmm", "property": "relaxed structure and formation energy", "method": {"name": "r²SCAN", "program": "dft", "known_error": "On alloys and other crystals with few anions or none in our tests, it missed measured formation enthalpies by 0.05 eV per atom and volumes by 1.5% on average."}, "notes": ["A learned potential took the relaxation's first steps, and DFT finished it. No distortion of lower symmetry was looked for, except any that an order of spins or orbitals brings, so the crystal may be unstable against one.", "The hull is built from a list of measured and predicted phases of these elements, in the same method. Most of those were relaxed by a learned potential and then loosely by DFT, which in a few left the potential's cell as it was.", "In our tests the cohesive energies of 22 transition metals missed by 0.4 eV per atom on average, and a compound carries its elements' errors in proportion.", "The states at the Fermi level are averaged over about 0.1 eV.", "A label such as Al1 counts that element's sites, in the structure's order.", "The formation energy is relative to hcp Y (ferromagnetic in r²SCAN, unlike the real metal; the moments lower it by about 40 meV per atom), fcc Pd (ferromagnetic in r²SCAN, unlike the real metal; the moments lower it by about 10 meV per atom) and fcc Al.", "Our list of phases has no other structure of this formula, so none was compared."], "structure": {"cell": {"a": 8.79, "c": 5.393}, "sites": [["Y", "2a", 0, 0, 0], ["Pd", "8f", 0.25, 0.25, 0.25], ["Al", "8i", 0.3484, 0, 0], ["Al", "8j", 0.2789, 0.5, 0]], "relaxed_in": "r²SCAN", "before_relaxation": {"source": "a calculated one from the Alexandria database", "space_group": "I4/mmm", "cell": {"a": 8.843, "c": 5.443}, "sites": [["Y", "2a", 0, 0, 0], ["Pd", "8f", 0.25, 0.25, 0.25], ["Al", "8i", 0.3479, 0, 0], ["Al", "8j", 0.2795, 0.5, 0]]}}, "values": {"formation_energy_eV_per_atom": -0.752, "energy_above_hull_meV_per_atom": 38, "cohesive_energy_eV_per_atom": 4.54, "band_gap_eV": 0.0, "states_at_fermi_level_per_eV_per_atom": 0.25, "unenhanced_sommerfeld_coefficient_mJ_per_K2_per_mol_of_atoms": 0.58, "density_g_per_cm3": 5.82, "volume_Å3_per_atom": 16.03, "magnetic_order": "none", "dimensions_of_bonding": 3, "is_polar": false, "nearest_neighbours_Å": {"Pd–Al": 2.59, "Al–Al": 2.67, "Y–Al": 3.06}, "neighbours": {"Y": "12 Al (4 at 3.06 and 8 at 3.32 Å) and 8 Pd at 3.39 Å", "Pd": "8 Al (4 at 2.59 and 4 at 2.72 Å), 2 Pd at 2.70 Å and 2 Y at 3.39 Å [icosahedron]", "Al1": "9 Al (5 at 2.67 to 2.92 and 4 at 3.29 Å), 4 Pd at 2.72 Å and 1 Y at 3.06 Å", "Al2": "4 Pd at 2.59 Å, 6 Al (2 at 2.75, 2 at 2.79 and 2 at 2.92 Å) and 2 Y at 3.32 Å [distorted icosahedron]"}, "lowest_mixture_of_other_formulas": [{"formula": "Y4Pd9Al24", "space_group": "P-1", "share_of_atoms": 0.712, "formation_energy_eV_per_atom": -0.752, "structure_is_by_analogy": true}, {"formula": "PdAl", "space_group": "P2_13", "share_of_atoms": 0.192, "formation_energy_eV_per_atom": -0.926, "structure_is_from": "the Materials Project"}, {"formula": "Pd2Al3", "space_group": "P-3m1", "share_of_atoms": 0.096, "formation_energy_eV_per_atom": -0.804, "structure_is_from": "the Materials Project"}], "energy_above_that_mixture_meV_per_atom": 38}, "notes_on_the_results": {"notes": ["The relaxed crystal is itself among the listed phases, one from Alexandria.", "No lower state came from starting with parallel spins."]}, "run_times": {"relaxation_and_ground_state": ["The learned potential PET-MAD, first guess at the structure, which DFT may not use (13 atoms): 11 s on 4 vCPUs (AMD EPYC).", "r²SCAN single point, 5 runs (13 atoms): from 9 s (160 k-points, light settings) to 46 s (160 k-points, spin-polarised, light settings) on 4 vCPUs (AMD EPYC), summing to 1.9 min.", "r²SCAN relaxation (13 atoms, 180 k-points, 4 steps): 20 s on 16 vCPUs (AMD EPYC).", "r²SCAN single point with band energies (13 atoms, 256 k-points, bands at 139 k-points): 11 s on 16 vCPUs (AMD EPYC).", "Together these used 17 vCPU-minutes."]}}